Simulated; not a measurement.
{"formula": "La2ICl5", "space_group": "Pm", "property": "Bader charges", "method": {"name": "r²SCAN+rVV10, with Bader's analysis of the density", "program": "our DFT code", "known_error": "In our tests on over 100 crystals, our DFT code's and VASP's mean charges of an element differed by 0.01 e in the median, and by about 0.3 e at most, in perchlorates, where our DFT code's match a calculation with all the electrons."}, "notes": ["A Bader charge is not an oxidation state: in a salt it's usually smaller, and in an alloy it also counts how the atoms share the space.", "Our own script averages the atoms' charges, and gives any maximum of the density on a bond between two like atoms of a non-metal or metalloid to those atoms.", "The values leave out spin–orbit coupling.", "The remaining notes are on the crystal's structure and ground state.", "The gap of a halide in r²SCAN+rVV10 is typically 25 to 35% too narrow, by our tests.", "With spin–orbit coupling a gap in r²SCAN+rVV10 is usually too narrow, so it needn't be nearer the real one than the gap without."], "structure": {"cell": {"a": 7.354, "b": 4.413, "c": 7.723, "beta": 116.12}, "sites": [["La", "1a", 0, 0, 0], ["La", "1b", 0.3407, 0.5, 0.6647], ["I", "1a", 0.4329, 0, 0.3982], ["Cl", "1a", 0.0663, 0, 0.6325], ["Cl", "1a", 0.5746, 0, 0.9329], ["Cl", "1b", 0.267, 0.5, 0.0019], ["Cl", "1b", 0.7766, 0.5, 0.7496], ["Cl", "1b", 0.9806, 0.5, 0.2518]], "relaxed_in": "r²SCAN+rVV10", "starting_structure": "a calculated one, made by putting other elements into a structure from the Materials Project or the Crystallography Open Database and relaxing it with the learned potential PET-OMat"}, "values": {"mean_charges_e": {"La": 2.09, "I": -0.57, "Cl": -0.72}, "mean_basin_volumes_Å3": {"La": 20.1, "I": 42.0, "Cl": 27.7}}, "ground_state": {"method": "r²SCAN+rVV10", "program": "our DFT code", "energy_above_hull_meV_per_atom": 21, "magnetic_order": "none"}, "run_times": {"this_property": ["Our DFT code, r²SCAN+rVV10 single point with Bader charges (8 atoms, 180 k-points): 56 s on 4 vCPUs (Intel Xeon)."]}}